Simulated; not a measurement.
{"formula": "CaAl4O7", "space_group": "C2/c", "property": "point defect", "of": {"defect": "Si on Al's site", "site": ["Al", "8f", 0.1632, 0.0861, 0.8038]}, "method": {"name": "DD-RSH-CAM supercell at one k-point, with the atoms held where r²SCAN left them after a search in PBEsol, and corrected for its size", "program": "VASP 6.6.1, with our DFT code for the band gap and the permittivities, and pydefect 0.10.1 for the correction", "known_error": "Seventeen donors' levels were 0.19 eV from measured ones on average, but the six deeper than 0.1 eV were 0.4 off and the worst 1.7."}, "notes": ["Only the nearest neighbours are listed, so longer bonds may be left out.", "In our tests on nine oxides of Zn, Cd or main-group metals, DD-RSH-CAM's gap was always wider than the measured one, by 0.7 eV on average. So this gap may be too wide, and levels may lie nearer one edge or both than is given.", "The remaining notes are on the crystal's structure and ground state.", "The gap in r²SCAN is typically 20 to 30% too narrow, by our tests."], "caution": "Some of these results are doubtful; see the notes after them.", "structure": {"cell": {"a": 12.855, "b": 8.876, "c": 5.449, "beta": 106.51}, "sites": [["Ca", "4e", 0, 0.1937, 0.25], ["Al", "8f", 0.1204, 0.4405, 0.7442], ["Al", "8f", 0.1632, 0.0861, 0.8038], ["O", "4e", 0, 0.4681, 0.25], ["O", "8f", 0.1152, 0.0532, 0.0689], ["O", "8f", 0.1185, 0.2549, 0.6489], ["O", "8f", 0.1929, 0.4436, 0.0808]], "relaxed_in": "r²SCAN", "starting_structure": "a measured one from the Crystallography Open Database"}, "values": {"host_band_gap_eV": 8.29, "stable_charges": [1, -1], "transition_levels": [{"charges": "+1/-1", "above_valence_band_eV": 7.61, "below_conduction_band_eV": 0.68}]}, "ground_state": {"method": "r²SCAN", "program": "our DFT code", "energy_above_hull_meV_per_atom": 3, "magnetic_order": "none"}, "notes_on_the_results": {"notes": ["Charges from +1 to −1 were calculated, in a supercell of 96 atoms whose images lie 10.4 Å apart. There, at one mean-value k-point, away from Γ, VASP relaxed ten defect structures with PBEsol, and then, with r²SCAN, the best at each charge that the defect held. A relaxation stops, often at its first step in the second functional, once it is predicted to gain under 4 meV more in the first or 8 meV in the second, and that gain is counted. One that runs out of steps may have up to 50 meV left. The size correction (after Kumagai and Oba) uses a static permittivity of 6.2 to 13.5 by axis. Of two sites it is on the one that is lowest at a charge of +1, by 0.53 eV in PBEsol. Its other charges were started only there, and on another site its levels may differ.", "VASP then ran DD-RSH-CAM on three of the defect's structures and on the perfect cell, with the atoms held. Those are the states that were stable in r²SCAN or might become so, and the hybrid hasn't tested any other charge. The valence-band top is the perfect cell's highest level, moved by r²SCAN's step from its k-point to the true top, and the gap of 8.3 eV is DD-RSH-CAM's by our DFT code. DD-RSH-CAM's share of exact exchange falls from 100% at short range to 37% at long range, which is the inverse of the crystal's electronic permittivity, and is half way between at 0.3 Å.", "As the Fermi level rises through the gap, the defect's charge goes from +1 to −1. (+1/−1) lies 7.61 eV above the valence-band top and 0.68 eV below the conduction-band bottom. It takes more than one electron at once (negative U), and there the charge 0 lies 0.35 eV higher.", "Counting from the valence-band top, the study from r²SCAN's energies, in HSE06's gap of 5.8 eV, has (+1/−1) at 5.66 eV. That puts (+1/−1) 0.17 eV below HSE06's conduction-band bottom.", "At a charge of +1, it has 4 O at 1.63 to 1.66 Å, where Al had 4 O at 1.74 to 1.80 Å. At a charge of −1, it has 4 O at 1.75 to 2.00 Å, where Al had 4 O at 1.74 to 1.80 Å, and lies 0.5 Å off the site.", "At a charge of −1, DD-RSH-CAM leaves a force of 0.8 eV/Å, net of any in the perfect cell, on an atom, so that state might gain up to some tenths of an eV by relaxing."]}, "run_times": {"this_property": ["Our DFT code, r²SCAN DFPT permittivity and Born charges with their ground state (24 atoms, 36 k-points, further k-points of its own for the field's response): 15 s on 16 vCPUs (AMD EPYC).", "Our DFT code, RPA@r²SCAN dielectric matrix at one q-point with its ground state (24 atoms, 2 k-points, 1,243 empty bands, 150 eV screening cutoff): 21 s on 16 vCPUs (AMD EPYC).", "Our DFT code, DD-RSH-CAM single point (24 atoms, 30 k-points): 73 s on 16 vCPUs (AMD EPYC).", "Our DFT code, r²SCAN single point (24 atoms, 36 k-points): 13 s on 4 vCPUs (AMD EPYC).", "Our DFT code, HSE06 single point (24 atoms, 30 k-points): 58 s on 16 vCPUs (AMD EPYC).", "Our DFT code, r²SCAN single point with band energies (24 atoms, 60 k-points, bands at 4 k-points): 16 s on 4 vCPUs (AMD EPYC).", "Our DFT code, r²SCAN DFPT Γ-point phonons, permittivity and Born charges with their ground state (24 atoms, 36 k-points, further k-points of its own for the field's response): 36 s on 16 vCPUs (AMD EPYC).", "pydefect, finite-size charge corrections, 11 runs: 2 to 3 s each on 4 vCPUs (AMD EPYC), summing to 30 s.", "Its runs, timed or not, include those on the perfect crystal, and the semilocal search for the defect's structures."]}}